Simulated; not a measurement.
{"formula": "CsAlH2", "space_group": "Cmcm", "property": "relaxed structure and formation energy", "method": {"name": "r²SCAN", "program": "dft", "known_error": "On layered and molecular crystals in our tests, it missed measured formation enthalpies by 0.09 eV per atom on average, and without dispersion forces made volumes 4% too large. Its competing phases and elements may have used any of our builds. Put on one zero, their energies agreed within 0.13 meV per atom in nine of ten, but about one magnetic run in fifty ended in another state."}, "notes": ["A learned potential took the relaxation's first steps, and DFT finished it. No distortion of lower symmetry was looked for, except any that an order of spins or orbitals brings, so the crystal may be unstable against one.", "The hull is built from a list of measured and predicted phases of these elements, in the same method. Most of those were relaxed by a learned potential and then loosely by DFT, which in a few left the potential's cell as it was.", "The formation energy leaves out zero-point energy, which matters with so much hydrogen.", "The formation energy is relative to bcc Cs, fcc Al and H₂ molecules.", "Our list of phases has no other structure of this formula, so none was compared."], "values": {"formation_energy_eV_per_atom": -0.264, "energy_above_hull_meV_per_atom": 2, "cohesive_energy_eV_per_atom": 2.5, "band_gap_eV": 1.04, "gap_is_direct": true, "least_direct_gap_eV": 1.04, "density_g_per_cm3": 2.81, "volume_Å3_per_atom": 23.91, "magnetic_order": "none", "dimensions_of_bonding": 2, "is_polar": false, "nearest_neighbours_Å": {"Al–H": 1.67, "Cs–H": 3.02}, "neighbours": {"Cs": "6 H (4 at 3.02 and 2 at 3.13 Å)", "Al": "2 H at 1.67 Å (99° apart)", "H": "1 Al at 1.67 Å and 3 Cs (2 at 3.02 and 1 at 3.13 Å)"}, "shortest_distances_of_other_pairs_Å": {"Al–Al": 2.72, "Cs–Al": 3.94}, "lowest_mixture_of_other_formulas": [{"formula": "Cs3Al2H9", "space_group": "P6_3/mmc", "share_of_atoms": 0.778, "formation_energy_eV_per_atom": -0.335, "structure_is_from": "Alexandria"}, {"formula": "Cs2Al3", "space_group": "I4/mmm", "share_of_atoms": 0.208, "formation_energy_eV_per_atom": -0.028, "structure_is_by_analogy": true}, {"formula": "Al", "share_of_atoms": 0.014}], "energy_above_that_mixture_meV_per_atom": 2}, "structure": {"cell": {"a": 6.087, "b": 12.906, "c": 4.869}, "sites": [["Cs", "4c", 0, 0.1478, 0.25], ["Al", "4c", 0, 0.4527, 0.25], ["H", "8g", 0.2094, 0.3688, 0.25]], "relaxed_in": "r²SCAN", "before_relaxation": {"source": "a calculated one from the Open Quantum Materials Database", "space_group": "Cmcm", "cell": {"a": 5.968, "b": 12.769, "c": 4.848}, "sites": [["Cs", "4c", 0, 0.1478, 0.25], ["Al", "4c", 0, 0.4525, 0.25], ["H", "8g", 0.2142, 0.3672, 0.25]]}}, "notes_on_the_results": {"notes": ["The strongest bonds, judged by their lengths, form layers, and the shortest contact between those is Al–Al at 2.72 Å.", "The relaxed crystal is itself among the listed phases, one from OQMD.", "No moments survive from a start with parallel spins.", "The band gap is direct, at Γ.", "At its size, the gap in r²SCAN is typically 20 to 40% too narrow, by our tests, and can be under half the real one."]}, "run_times": {"relaxation_and_ground_state": ["The learned potential PET-MAD, first guess at the structure, which DFT may not use (8 atoms): 15 s on 4 vCPUs (AMD EPYC).", "r²SCAN single point, 2 runs (8 atoms): 9 s (48 k-points, spin-polarised) and 11 s (192 k-points) on 4 vCPUs (Intel Xeon).", "r²SCAN relaxation (8 atoms, 90 k-points, 7 steps): 10 s on 4 vCPUs (Intel Xeon).", "r²SCAN single point with band energies, 2 runs (8 atoms, 48 k-points): 4 s (bands at 4 k-points) and 12 s (bands at 83 k-points) on 4 vCPUs (Intel Xeon).", "Together these used 4.1 vCPU-minutes."]}}